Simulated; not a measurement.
{"material": "amorphous Y₀.₉B₀.₁O₁.₅ on 4H-SiC", "family": "amorphous insulators on GaN and silicon carbide", "design": {"channel": "4H-SiC", "host": "Y", "guest": "B", "share": 0.1, "nitrogen": 0}, "what": "one periodic stack of amorphous Y₀.₉B₀.₁O₁.₅ and 4H-SiC(0001), with two interfaces", "formula": "Y34B4C120H24O69Si120", "method": "Quenched from the melt with the learned potential PET-MAD, and partly relaxed in r²SCAN with the channel's inner planes held. The barriers use this stack's line-up, HSE06 edges for the channel, and dielectric-dependent PBE0 edges for the vibrating glass. The channel is two mirrored halves, whose backs are capped with hydrogen and face each other across a gap.", "check_against_measurements": {"summary": "Barriers for holes were compared with 18 photoemission values from three groups, mostly of simple oxides on GaN. A change of insulator within one group's values was 0.63 eV off, against 1.03 eV for predicting no change, but among the metal oxides alone it was hardly better than predicting no change. Barriers for electrons failed the same check (1.6 eV off, no better than no change), and oxynitrides, the interface's own dipole and the other properties are unchecked.", "properties": {"barrier for holes": {"bar": "missed, with an error in a change of 0.63 eV, where 0.5 was allowed and predicting no change gives 1.03", "least_change_taken_as_resolved": "0.65 eV"}}, "failed": {"barrier for electrons": "an error in a change of 1.63 eV, against a bar of 0.50 and 1.60 for predicting no change"}}, "known_limit": "Against 12 measured cases on GaN and SiC, ten of this method's conduction edges were within about 0.8 eV, as often high as low. MgO's was about 3 eV too low, and that of an oxide of Al and Ti 1.5 eV too high. So a change in the barrier for electrons between insulators was no better than predicting none.", "caveats": ["By our own rule, a cell is partly crystallised if its cations' strongest Bragg peak is over half a perfect crystal's. Glassy ones have 0.15 to 0.4 of it, and some lie between.", "The hybrid's gaps of these glasses can miss those of real films by about 2 eV either way. Silica's is 9.9 eV against a measured 8.9 (Afanas'ev and Stesmans, 2000), and MgO's barriers on GaN are 2.3 eV for holes and 0.1 for electrons, against a measured 1.2 and 2.8 (Supardan and colleagues, 2019)."], "quench_ps": 13.8, "partly_crystallised": false, "strongest_bragg_peak_of_the_cations": 0.348, "barriers_ev": {"electrons": 0.098, "holes": 2.712}, "r2scan_gap_at_one_k_point_ev": 2.669, "largest_force_left_ev_angstrom": 0.056, "structure_from_learned_potential": {"lattice_angstrom": [[9.228, 5.328, 0.0], [-9.228, 5.328, 0.0], [0.0, 0.0, 44.855]], "sites_fractional": [["Si", 0.0009, 0.5015, 0.6096], ["Si", 0.1685, 0.8389, 0.6102], ["Si", 0.995, 0.9977, 0.6132], ["Si", 0.169, 0.3365, 0.6118], ["Si", 0.3327, 0.6687, 0.6104], ["Si", 0.3308, 0.167, 0.6109], ["Si", 0.5001, 0.4989, 0.6122], ["Si", 0.6659, 0.8335, 0.6113], ["Si", 0.5003, 0.0042, 0.6122], ["Si", 0.6668, 0.3344, 0.609], ["Si", 0.8328, 0.6637, 0.6113], ["Si", 0.8348, 0.1689, 0.6118], ["C", 0.167, 0.6698, 0.5966], ["C", 0.3349, 0.0032, 0.5967], ["C", 0.1627, 0.1652, 0.5981], ["C", 0.3351, 0.5021, 0.5973], ["C", 0.5001, 0.836, 0.5976], ["C", 0.4981, 0.3331, 0.5969], ["C", 0.6667, 0.6663, 0.5977], ["C", 0.8327, 0.0009, 0.5978], ["C", 0.6681, 0.1674, 0.597], ["C", 0.8341, 0.5007, 0.596], ["C", 0.9981, 0.8339, 0.5977], ["C", 0.0009, 0.3342, 0.5972], ["Si", 0.1668, 0.6673, 0.5546], ["Si", 0.3339, 0.0007, 0.5548], ["Si", 0.1654, 0.166, 0.5555], ["Si", 0.3338, 0.5003, 0.5551], ["Si", 0.5001, 0.834, 0.5552], ["Si", 0.4992, 0.3333, 0.5548], ["Si", 0.6664, 0.6665, 0.5553], ["Si", 0.8335, 0.0003, 0.5553], ["Si", 0.6669, 0.1663, 0.5549], ["Si", 0.8335, 0.5004, 0.5544], ["Si", 0.9994, 0.8337, 0.5552], ["Si", 1.0, 0.3331, 0.555], ["C", 0.1667, 0.5, 0.5409], ["C", 0.3333, 0.8333, 0.5409], ["C", 0.1667, 1.0, 0.5409], ["C", 0.3333, 0.3333, 0.5409], ["C", 0.5, 0.6667, 0.5409], ["C", 0.5, 0.1667, 0.5409], ["C", 0.6667, 0.5, 0.5409], ["C", 0.8333, 0.8333, 0.5409], ["C", 0.6667, 1.0, 0.5409], ["C", 0.8333, 0.3333, 0.5409], ["C", 0.0, 0.6667, 0.5409], ["C", 0.0, 0.1667, 0.5409], ["Si", 0.1667, 0.5, 0.4987], ["Si", 0.3333, 0.8333, 0.4987], ["Si", 0.1667, 1.0, 0.4987], ["Si", 0.3333, 0.3333, 0.4987], ["Si", 0.5, 0.6667, 0.4987], ["Si", 0.5, 0.1667, 0.4987], ["Si", 0.6667, 0.5, 0.4987], ["Si", 0.8333, 0.8333, 0.4987], ["Si", 0.6667, 1.0, 0.4987], ["Si", 0.8333, 0.3333, 0.4987], ["Si", 0.0, 0.6667, 0.4987], ["Si", 0.0, 0.1667, 0.4987], ["C", 0.1667, 0.6667, 0.4846], ["C", 0.3333, 0.0, 0.4846], ["C", 0.1667, 0.1667, 0.4846], ["C", 0.3333, 0.5, 0.4846], ["C", 0.5, 0.8333, 0.4846], ["C", 0.5, 0.3333, 0.4846], ["C", 0.6667, 0.6667, 0.4846], ["C", 0.8333, 0.0, 0.4846], ["C", 0.6667, 0.1667, 0.4846], ["C", 0.8333, 0.5, 0.4846], ["C", 0.0, 0.8333, 0.4846], ["C", 0.0, 0.3333, 0.4846], ["Si", 0.1667, 0.6667, 0.4425], ["Si", 0.3333, 0.0, 0.4425], ["Si", 0.1667, 0.1667, 0.4425], ["Si", 0.3333, 0.5, 0.4425], ["Si", 0.5, 0.8333, 0.4425], ["Si", 0.5, 0.3333, 0.4425], ["Si", 0.6667, 0.6667, 0.4425], ["Si", 0.8333, 0.0, 0.4425], ["Si", 0.6667, 0.1667, 0.4425], ["Si", 0.8333, 0.5, 0.4425], ["Si", 0.0, 0.8333, 0.4425], ["Si", 0.0, 0.3333, 0.4425], ["C", 1.0, 0.5, 0.4286], ["C", 0.1667, 0.8333, 0.4286], ["C", 0.0, 0.0, 0.4286], ["C", 0.1667, 0.3333, 0.4286], ["C", 0.3333, 0.6667, 0.4286], ["C", 0.3333, 0.1667, 0.4286], ["C", 0.5, 0.5, 0.4286], ["C", 0.6667, 0.8333, 0.4286], ["C", 0.5, 1.0, 0.4286], ["C", 0.6667, 0.3333, 0.4286], ["C", 0.8333, 0.6667, 0.4286], ["C", 0.8333, 0.1667, 0.4286], ["Si", 1.0, 0.5, 0.3864], ["Si", 0.1667, 0.8333, 0.3864], ["Si", 0.0, 0.0, 0.3864], ["Si", 0.1667, 0.3333, 0.3864], ["Si", 0.3333, 0.6667, 0.3864], ["Si", 0.3333, 0.1667, 0.3864], ["Si", 0.5, 0.5, 0.3864], ["Si", 0.6667, 0.8333, 0.3864], ["Si", 0.5, 1.0, 0.3864], ["Si", 0.6667, 0.3333, 0.3864], ["Si", 0.8333, 0.6667, 0.3864], ["Si", 0.8333, 0.1667, 0.3864], ["C", 0.1667, 0.6667, 0.3724], ["C", 0.3333, 0.0, 0.3724], ["C", 0.1667, 0.1667, 0.3724], ["C", 0.3333, 0.5, 0.3724], ["C", 0.5, 0.8333, 0.3724], ["C", 0.5, 0.3333, 0.3724], ["C", 0.6667, 0.6667, 0.3724], ["C", 0.8333, 0.0, 0.3724], ["C", 0.6667, 0.1667, 0.3724], ["C", 0.8333, 0.5, 0.3724], ["C", 0.0, 0.8333, 0.3724], ["C", 0.0, 0.3333, 0.3724], ["H", 0.1667, 0.6667, 0.3485], ["H", 0.3333, 0.0, 0.3485], ["H", 0.1667, 0.1667, 0.3485], ["H", 0.3333, 0.5, 0.3485], ["H", 0.5, 0.8333, 0.3485], ["H", 0.5, 0.3333, 0.3485], ["H", 0.6667, 0.6667, 0.3485], ["H", 0.8333, 0.0, 0.3485], ["H", 0.6667, 0.1667, 0.3485], ["H", 0.8333, 0.5, 0.3485], ["H", 0.0, 0.8333, 0.3485], ["H", 0.0, 0.3333, 0.3485], ["Si", 0.9987, 0.5054, 0.9983], ["Si", 0.1687, 0.8403, 0.0016], ["Si", 0.0096, 0.0033, 0.0025], ["Si", 0.1686, 0.3373, 0.9983], ["Si", 0.3332, 0.6724, 0.9996], ["Si", 0.333, 0.1658, 0.0016], ["Si", 0.4972, 0.4989, 0.9985], ["Si", 0.6651, 0.8319, 0.9998], ["Si", 0.5023, 0.0019, 0.0], ["Si", 0.6664, 0.3347, 0.9997], ["Si", 0.8331, 0.6728, 0.9993], ["Si", 0.8349, 0.1655, 0.9977], ["C", 0.1654, 0.67, 0.0132], ["C", 0.3357, 0.0021, 0.0153], ["C", 0.17, 0.1728, 0.015], ["C", 0.3332, 0.5035, 0.0132], ["C", 0.5012, 0.835, 0.0143], ["C", 0.4991, 0.3339, 0.0135], ["C", 0.664, 0.6654, 0.0136], ["C", 0.8366, 1.0, 0.0128], ["C", 0.6707, 0.1691, 0.0134], ["C", 0.833, 0.5037, 0.0132], ["C", 0.0007, 0.8342, 0.0153], ["C", 0.0, 0.3366, 0.0119], ["Si", 0.1662, 0.6669, 0.0559], ["Si", 0.334, 0.0004, 0.0567], ["Si", 0.1674, 0.1684, 0.0566], ["Si", 0.3334, 0.5006, 0.0555], ["Si", 0.5002, 0.8333, 0.0561], ["Si", 0.4999, 0.3336, 0.0559], ["Si", 0.6658, 0.666, 0.0558], ["Si", 0.8336, 0.0001, 0.0558], ["Si", 0.6679, 0.1673, 0.0557], ["Si", 0.8334, 0.5006, 0.0556], ["Si", 0.9997, 0.8329, 0.0568], ["Si", 0.9997, 0.334, 0.0551], ["C", 0.1667, 0.5, 0.07], ["C", 0.3333, 0.8333, 0.07], ["C", 0.1667, 1.0, 0.07], ["C", 0.3333, 0.3333, 0.07], ["C", 0.5, 0.6667, 0.07], ["C", 0.5, 0.1667, 0.07], ["C", 0.6667, 0.5, 0.07], ["C", 0.8333, 0.8333, 0.07], ["C", 0.6667, 1.0, 0.07], ["C", 0.8333, 0.3333, 0.07], ["C", 0.0, 0.6667, 0.07], ["C", 0.0, 0.1667, 0.07], ["Si", 0.1667, 0.5, 0.1123], ["Si", 0.3333, 0.8333, 0.1123], ["Si", 0.1667, 1.0, 0.1123], ["Si", 0.3333, 0.3333, 0.1123], ["Si", 0.5, 0.6667, 0.1123], ["Si", 0.5, 0.1667, 0.1123], ["Si", 0.6667, 0.5, 0.1123], ["Si", 0.8333, 0.8333, 0.1123], ["Si", 0.6667, 1.0, 0.1123], ["Si", 0.8333, 0.3333, 0.1123], ["Si", 0.0, 0.6667, 0.1123], ["Si", 0.0, 0.1667, 0.1123], ["C", 0.1667, 0.6667, 0.1263], ["C", 0.3333, 0.0, 0.1263], ["C", 0.1667, 0.1667, 0.1263], ["C", 0.3333, 0.5, 0.1263], ["C", 0.5, 0.8333, 0.1263], ["C", 0.5, 0.3333, 0.1263], ["C", 0.6667, 0.6667, 0.1263], ["C", 0.8333, 0.0, 0.1263], ["C", 0.6667, 0.1667, 0.1263], ["C", 0.8333, 0.5, 0.1263], ["C", 0.0, 0.8333, 0.1263], ["C", 0.0, 0.3333, 0.1263], ["Si", 0.1667, 0.6667, 0.1684], ["Si", 0.3333, 0.0, 0.1684], ["Si", 0.1667, 0.1667, 0.1684], ["Si", 0.3333, 0.5, 0.1684], ["Si", 0.5, 0.8333, 0.1684], ["Si", 0.5, 0.3333, 0.1684], ["Si", 0.6667, 0.6667, 0.1684], ["Si", 0.8333, 0.0, 0.1684], ["Si", 0.6667, 0.1667, 0.1684], ["Si", 0.8333, 0.5, 0.1684], ["Si", 0.0, 0.8333, 0.1684], ["Si", 0.0, 0.3333, 0.1684], ["C", 1.0, 0.5, 0.1823], ["C", 0.1667, 0.8333, 0.1823], ["C", 0.0, 0.0, 0.1823], ["C", 0.1667, 0.3333, 0.1823], ["C", 0.3333, 0.6667, 0.1823], ["C", 0.3333, 0.1667, 0.1823], ["C", 0.5, 0.5, 0.1823], ["C", 0.6667, 0.8333, 0.1823], ["C", 0.5, 1.0, 0.1823], ["C", 0.6667, 0.3333, 0.1823], ["C", 0.8333, 0.6667, 0.1823], ["C", 0.8333, 0.1667, 0.1823], ["Si", 1.0, 0.5, 0.2245], ["Si", 0.1667, 0.8333, 0.2245], ["Si", 0.0, 0.0, 0.2245], ["Si", 0.1667, 0.3333, 0.2245], ["Si", 0.3333, 0.6667, 0.2245], ["Si", 0.3333, 0.1667, 0.2245], ["Si", 0.5, 0.5, 0.2245], ["Si", 0.6667, 0.8333, 0.2245], ["Si", 0.5, 1.0, 0.2245], ["Si", 0.6667, 0.3333, 0.2245], ["Si", 0.8333, 0.6667, 0.2245], ["Si", 0.8333, 0.1667, 0.2245], ["C", 0.1667, 0.6667, 0.2386], ["C", 0.3333, 0.0, 0.2386], ["C", 0.1667, 0.1667, 0.2386], ["C", 0.3333, 0.5, 0.2386], ["C", 0.5, 0.8333, 0.2386], ["C", 0.5, 0.3333, 0.2386], ["C", 0.6667, 0.6667, 0.2386], ["C", 0.8333, 0.0, 0.2386], ["C", 0.6667, 0.1667, 0.2386], ["C", 0.8333, 0.5, 0.2386], ["C", 0.0, 0.8333, 0.2386], ["C", 0.0, 0.3333, 0.2386], ["H", 0.1667, 0.6667, 0.2624], ["H", 0.3333, 0.0, 0.2624], ["H", 0.1667, 0.1667, 0.2624], ["H", 0.3333, 0.5, 0.2624], ["H", 0.5, 0.8333, 0.2624], ["H", 0.5, 0.3333, 0.2624], ["H", 0.6667, 0.6667, 0.2624], ["H", 0.8333, 0.0, 0.2624], ["H", 0.6667, 0.1667, 0.2624], ["H", 0.8333, 0.5, 0.2624], ["H", 0.0, 0.8333, 0.2624], ["H", 0.0, 0.3333, 0.2624], ["Y", 0.2393, 0.5073, 0.8651], ["Y", 0.9796, 0.318, 0.8101], ["O", 0.7201, 0.5911, 0.8463], ["O", 0.325, 0.163, 0.6477], ["O", 0.262, 0.2409, 0.8695], ["Y", 0.806, 0.7831, 0.681], ["O", 0.4776, 0.2568, 0.9034], ["O", 0.268, 0.7251, 0.8537], ["O", 0.1242, 0.9587, 0.8458], ["Y", 0.4345, 0.6089, 0.6792], ["O", 0.3961, 0.9253, 0.9053], ["O", 0.5811, 0.017, 0.7524], ["O", 0.9918, 0.3117, 0.7595], ["Y", 0.3128, 0.0532, 0.8796], ["Y", 0.1793, 0.5344, 0.7426], ["O", 0.8316, 0.651, 0.6481], ["O", 0.615, 0.7961, 0.7018], ["O", 0.3581, 0.0715, 0.707], ["O", 0.8735, 0.8667, 0.8887], ["O", 0.0215, 0.1607, 0.9111], ["O", 0.6438, 0.8411, 0.9017], ["O", 0.0163, 0.4658, 0.7038], ["O", 0.6695, 0.3404, 0.6452], ["Y", 0.3483, 0.9205, 0.7399], ["O", 0.1025, 0.9749, 0.7646], ["O", 0.8417, 0.1516, 0.961], ["O", 0.9973, 0.5178, 0.9611], ["O", 0.1754, 0.8523, 0.6466], ["Y", 0.3785, 0.4673, 0.7933], ["Y", 0.669, 0.7664, 0.8189], ["Y", 0.9751, 0.7469, 0.7592], ["Y", 0.0003, 0.341, 0.9287], ["O", 0.5019, 0.0043, 0.9646], ["Y", 0.2, 0.7387, 0.9268], ["O", 0.2602, 0.3007, 0.7559], ["Y", 0.9893, 0.0956, 0.7574], ["O", 0.2838, 0.4314, 0.711], ["O", 0.1733, 0.3434, 0.6478], ["B", 0.2381, 0.3018, 0.7261], ["O", 0.4577, 0.3123, 0.8125], ["B", 0.7537, 0.8751, 0.8815], ["O", 0.7989, 0.3224, 0.9135], ["B", 0.7198, 0.5581, 0.7283], ["O", 0.8468, 0.1, 0.7149], ["O", 0.1836, 0.0145, 0.9219], ["Y", 0.2303, 0.0919, 0.8043], ["O", 0.7936, 0.9187, 0.7801], ["Y", 0.8211, 0.5225, 0.9327], ["O", 0.0639, 0.1647, 0.8083], ["Y", 0.495, 0.8827, 0.8665], ["Y", 0.2831, 0.736, 0.8045], ["O", 0.8398, 0.1682, 0.649], ["O", 0.7563, 0.2886, 0.795], ["O", 0.0442, 0.0039, 0.9659], ["O", 0.6643, 0.8274, 0.9633], ["Y", 0.6132, 0.8015, 0.7502], ["Y", 0.6609, 0.015, 0.6795], ["Y", 0.2939, 0.2834, 0.926], ["Y", 0.8675, 0.9636, 0.9366], ["O", 0.6894, 0.2434, 0.6981], ["O", 0.507, 0.0168, 0.6485], ["B", 0.1803, 0.0038, 0.953], ["Y", 0.1626, 0.004, 0.6803], ["O", 0.3924, 0.66, 0.7675], ["O", 0.4474, 0.5735, 0.8383], ["O", 0.9938, 0.6668, 0.9007], ["O", 0.187, 0.501, 0.807], ["O", 0.3207, 0.7306, 0.7099], ["O", 0.6112, 0.6046, 0.7838], ["Y", 0.7105, 0.4762, 0.8001], ["O", 0.6617, 0.338, 0.9634], ["O", 0.3095, 0.141, 0.9648], ["O", 0.4218, 0.497, 0.8995], ["O", 0.6669, 0.8334, 0.6481], ["O", 0.158, 0.7128, 0.76], ["O", 0.0241, 0.7831, 0.7006], ["Y", 0.5024, 0.2594, 0.6795], ["O", 0.0023, 0.5049, 0.6462], ["Y", 0.832, 0.4672, 0.6781], ["O", 0.3298, 0.6852, 0.9633], ["Y", 0.1621, 0.6874, 0.6762], ["O", 0.4947, 0.0734, 0.8507], ["O", 0.4843, 0.4906, 0.9619], ["Y", 0.7727, 0.2429, 0.742], ["O", 0.6481, 0.4966, 0.7019], ["O", 0.3419, 0.9718, 0.7895], ["O", 0.9366, 0.6608, 0.8061], ["O", 0.4998, 0.4945, 0.6488], ["Y", 0.0294, 0.1158, 0.8628], ["Y", 0.4984, 0.4156, 0.8634], ["O", 0.0238, 0.3187, 0.8575], ["Y", 0.5866, 0.1599, 0.9299], ["O", 0.7698, 0.7045, 0.7321], ["Y", 0.5611, 0.078, 0.8045], ["O", 0.9826, 0.9837, 0.6508], ["O", 0.3257, 0.6705, 0.6472], ["O", 0.1996, 0.5452, 0.9109], ["O", 0.5239, 0.8633, 0.8161], ["O", 0.8372, 0.6883, 0.9632], ["O", 0.1414, 0.1761, 0.7109], ["Y", 0.4801, 0.6583, 0.9347], ["O", 0.7515, 0.939, 0.8551], ["Y", 0.9578, 0.7284, 0.8566], ["Y", 0.0213, 0.2728, 0.6827], ["O", 0.7668, 0.4884, 0.7476], ["O", 0.1735, 0.87, 0.9648], ["O", 0.1708, 0.3345, 0.9619]]}, "structure_after_r2scan": {"lattice_angstrom": [[9.228, 5.328, 0.0], [-9.228, 5.328, 0.0], [0.0, 0.0, 44.855]], "sites_fractional": [["Si", 0.9999, 0.4997, 0.6094], ["Si", 0.168, 0.8371, 0.6099], ["Si", 0.9949, 0.9964, 0.613], ["Si", 0.1687, 0.3355, 0.6119], ["Si", 0.3325, 0.6675, 0.6103], ["Si", 0.3305, 0.1655, 0.6111], ["Si", 0.5001, 0.4986, 0.6119], ["Si", 0.6661, 0.8328, 0.6111], ["Si", 0.4998, 0.0025, 0.612], ["Si", 0.6655, 0.3325, 0.6091], ["Si", 0.8325, 0.6621, 0.611], ["Si", 0.834, 0.1674, 0.6117], ["C", 0.1664, 0.6683, 0.5967], ["C", 0.3345, 0.002, 0.5967], ["C", 0.1629, 0.1645, 0.5983], ["C", 0.3345, 0.501, 0.5973], ["C", 0.4999, 0.8347, 0.5976], ["C", 0.4975, 0.332, 0.597], ["C", 0.6669, 0.6658, 0.5976], ["C", 0.8327, 0.0002, 0.5977], ["C", 0.6676, 0.1662, 0.5971], ["C", 0.833, 0.4988, 0.596], ["C", 0.9979, 0.8326, 0.5977], ["C", 0.0006, 0.3329, 0.5973], ["Si", 0.1667, 0.667, 0.5546], ["Si", 0.3339, 0.0006, 0.5548], ["Si", 0.1654, 0.1657, 0.5555], ["Si", 0.3337, 0.5, 0.5551], ["Si", 0.5001, 0.8337, 0.5552], ["Si", 0.499, 0.333, 0.5549], ["Si", 0.6664, 0.6663, 0.5552], ["Si", 0.8335, 0.0001, 0.5553], ["Si", 0.6669, 0.1661, 0.555], ["Si", 0.8333, 0.4999, 0.5544], ["Si", 0.9993, 0.8334, 0.5552], ["Si", 0.9999, 0.3328, 0.555], ["C", 0.1667, 0.5, 0.5409], ["C", 0.3333, 0.8333, 0.5409], ["C", 0.1667, 1.0, 0.5409], ["C", 0.3333, 0.3333, 0.5409], ["C", 0.5, 0.6667, 0.5409], ["C", 0.5, 0.1667, 0.5409], ["C", 0.6667, 0.5, 0.5409], ["C", 0.8333, 0.8333, 0.5409], ["C", 0.6667, 1.0, 0.5409], ["C", 0.8333, 0.3333, 0.5409], ["C", 0.0, 0.6667, 0.5409], ["C", 0.0, 0.1667, 0.5409], ["Si", 0.1667, 0.5, 0.4987], ["Si", 0.3333, 0.8333, 0.4987], ["Si", 0.1667, 1.0, 0.4987], ["Si", 0.3333, 0.3333, 0.4987], ["Si", 0.5, 0.6667, 0.4987], ["Si", 0.5, 0.1667, 0.4987], ["Si", 0.6667, 0.5, 0.4987], ["Si", 0.8333, 0.8333, 0.4987], ["Si", 0.6667, 1.0, 0.4987], ["Si", 0.8333, 0.3333, 0.4987], ["Si", 0.0, 0.6667, 0.4987], ["Si", 0.0, 0.1667, 0.4987], ["C", 0.1667, 0.6667, 0.4846], ["C", 0.3333, 0.0, 0.4846], ["C", 0.1667, 0.1667, 0.4846], ["C", 0.3333, 0.5, 0.4846], ["C", 0.5, 0.8333, 0.4846], ["C", 0.5, 0.3333, 0.4846], ["C", 0.6667, 0.6667, 0.4846], ["C", 0.8333, 0.0, 0.4846], ["C", 0.6667, 0.1667, 0.4846], ["C", 0.8333, 0.5, 0.4846], ["C", 0.0, 0.8333, 0.4846], ["C", 0.0, 0.3333, 0.4846], ["Si", 0.1667, 0.6667, 0.4425], ["Si", 0.3333, 0.0, 0.4425], ["Si", 0.1667, 0.1667, 0.4425], ["Si", 0.3333, 0.5, 0.4425], ["Si", 0.5, 0.8333, 0.4425], ["Si", 0.5, 0.3333, 0.4425], ["Si", 0.6667, 0.6667, 0.4425], ["Si", 0.8333, 0.0, 0.4425], ["Si", 0.6667, 0.1667, 0.4425], ["Si", 0.8333, 0.5, 0.4425], ["Si", 0.0, 0.8333, 0.4425], ["Si", 0.0, 0.3333, 0.4425], ["C", 1.0, 0.5, 0.4286], ["C", 0.1667, 0.8333, 0.4286], ["C", 0.0, 0.0, 0.4286], ["C", 0.1667, 0.3333, 0.4286], ["C", 0.3333, 0.6667, 0.4286], ["C", 0.3333, 0.1667, 0.4286], ["C", 0.5, 0.5, 0.4286], ["C", 0.6667, 0.8333, 0.4286], ["C", 0.5, 1.0, 0.4286], ["C", 0.6667, 0.3333, 0.4286], ["C", 0.8333, 0.6667, 0.4286], ["C", 0.8333, 0.1667, 0.4286], ["Si", 1.0, 0.5, 0.3864], ["Si", 0.1667, 0.8333, 0.3864], ["Si", 0.0, 0.0, 0.3864], ["Si", 0.1667, 0.3333, 0.3864], ["Si", 0.3333, 0.6667, 0.3864], ["Si", 0.3333, 0.1667, 0.3864], ["Si", 0.5, 0.5, 0.3864], ["Si", 0.6667, 0.8333, 0.3864], ["Si", 0.5, 1.0, 0.3864], ["Si", 0.6667, 0.3333, 0.3864], ["Si", 0.8333, 0.6667, 0.3864], ["Si", 0.8333, 0.1667, 0.3864], ["C", 0.1667, 0.6667, 0.3724], ["C", 0.3333, 0.0, 0.3724], ["C", 0.1667, 0.1667, 0.3724], ["C", 0.3333, 0.5, 0.3724], ["C", 0.5, 0.8333, 0.3724], ["C", 0.5, 0.3333, 0.3724], ["C", 0.6667, 0.6667, 0.3724], ["C", 0.8333, 0.0, 0.3724], ["C", 0.6667, 0.1667, 0.3724], ["C", 0.8333, 0.5, 0.3724], ["C", 0.0, 0.8333, 0.3724], ["C", 0.0, 0.3333, 0.3724], ["H", 0.1667, 0.6667, 0.3485], ["H", 0.3333, 0.0, 0.3485], ["H", 0.1667, 0.1667, 0.3485], ["H", 0.3333, 0.5, 0.3485], ["H", 0.5, 0.8333, 0.3485], ["H", 0.5, 0.3333, 0.3485], ["H", 0.6667, 0.6667, 0.3485], ["H", 0.8333, 0.0, 0.3485], ["H", 0.6667, 0.1667, 0.3485], ["H", 0.8333, 0.5, 0.3485], ["H", 0.0, 0.8333, 0.3485], ["H", 0.0, 0.3333, 0.3485], ["Si", 0.9989, 0.5036, 0.9984], ["Si", 0.1681, 0.8383, 0.0019], ["Si", 0.0089, 0.0012, 0.0025], ["Si", 0.1683, 0.335, 0.9985], ["Si", 0.3327, 0.6705, 0.9999], ["Si", 0.3323, 0.1638, 0.0018], ["Si", 0.4967, 0.4971, 0.9987], ["Si", 0.6639, 0.8299, 0.9998], ["Si", 0.5011, 0.0001, 0.0001], ["Si", 0.6659, 0.333, 0.9997], ["Si", 0.8325, 0.6708, 0.9992], ["Si", 0.8338, 0.1633, 0.9978], ["C", 0.1652, 0.6685, 0.0133], ["C", 0.3351, 0.0006, 0.0153], ["C", 0.1693, 0.1708, 0.015], ["C", 0.3327, 0.5018, 0.0132], ["C", 0.5006, 0.8337, 0.0142], ["C", 0.4989, 0.3323, 0.0134], ["C", 0.6638, 0.6641, 0.0136], ["C", 0.8359, 0.9982, 0.0126], ["C", 0.6699, 0.1676, 0.0133], ["C", 0.8329, 0.5022, 0.013], ["C", 0.0, 0.8325, 0.0153], ["C", 0.9996, 0.3346, 0.0117], ["Si", 0.1661, 0.6667, 0.0559], ["Si", 0.3339, 0.0, 0.0567], ["Si", 0.1672, 0.1679, 0.0566], ["Si", 0.3333, 0.5003, 0.0556], ["Si", 0.5001, 0.8331, 0.056], ["Si", 0.4997, 0.3332, 0.0559], ["Si", 0.6656, 0.6656, 0.0557], ["Si", 0.8336, 0.9996, 0.0557], ["Si", 0.6678, 0.167, 0.0556], ["Si", 0.8333, 0.5003, 0.0555], ["Si", 0.9995, 0.8325, 0.0568], ["Si", 0.9996, 0.3336, 0.0551], ["C", 0.1667, 0.5, 0.07], ["C", 0.3333, 0.8333, 0.07], ["C", 0.1667, 1.0, 0.07], ["C", 0.3333, 0.3333, 0.07], ["C", 0.5, 0.6667, 0.07], ["C", 0.5, 0.1667, 0.07], ["C", 0.6667, 0.5, 0.07], ["C", 0.8333, 0.8333, 0.07], ["C", 0.6667, 1.0, 0.07], ["C", 0.8333, 0.3333, 0.07], ["C", 0.0, 0.6667, 0.07], ["C", 0.0, 0.1667, 0.07], ["Si", 0.1667, 0.5, 0.1123], ["Si", 0.3333, 0.8333, 0.1123], ["Si", 0.1667, 1.0, 0.1123], ["Si", 0.3333, 0.3333, 0.1123], ["Si", 0.5, 0.6667, 0.1123], ["Si", 0.5, 0.1667, 0.1123], ["Si", 0.6667, 0.5, 0.1123], ["Si", 0.8333, 0.8333, 0.1123], ["Si", 0.6667, 1.0, 0.1123], ["Si", 0.8333, 0.3333, 0.1123], ["Si", 0.0, 0.6667, 0.1123], ["Si", 0.0, 0.1667, 0.1123], ["C", 0.1667, 0.6667, 0.1263], ["C", 0.3333, 0.0, 0.1263], ["C", 0.1667, 0.1667, 0.1263], ["C", 0.3333, 0.5, 0.1263], ["C", 0.5, 0.8333, 0.1263], ["C", 0.5, 0.3333, 0.1263], ["C", 0.6667, 0.6667, 0.1263], ["C", 0.8333, 0.0, 0.1263], ["C", 0.6667, 0.1667, 0.1263], ["C", 0.8333, 0.5, 0.1263], ["C", 0.0, 0.8333, 0.1263], ["C", 0.0, 0.3333, 0.1263], ["Si", 0.1667, 0.6667, 0.1684], ["Si", 0.3333, 0.0, 0.1684], ["Si", 0.1667, 0.1667, 0.1684], ["Si", 0.3333, 0.5, 0.1684], ["Si", 0.5, 0.8333, 0.1684], ["Si", 0.5, 0.3333, 0.1684], ["Si", 0.6667, 0.6667, 0.1684], ["Si", 0.8333, 0.0, 0.1684], ["Si", 0.6667, 0.1667, 0.1684], ["Si", 0.8333, 0.5, 0.1684], ["Si", 0.0, 0.8333, 0.1684], ["Si", 0.0, 0.3333, 0.1684], ["C", 1.0, 0.5, 0.1823], ["C", 0.1667, 0.8333, 0.1823], ["C", 0.0, 0.0, 0.1823], ["C", 0.1667, 0.3333, 0.1823], ["C", 0.3333, 0.6667, 0.1823], ["C", 0.3333, 0.1667, 0.1823], ["C", 0.5, 0.5, 0.1823], ["C", 0.6667, 0.8333, 0.1823], ["C", 0.5, 1.0, 0.1823], ["C", 0.6667, 0.3333, 0.1823], ["C", 0.8333, 0.6667, 0.1823], ["C", 0.8333, 0.1667, 0.1823], ["Si", 1.0, 0.5, 0.2245], ["Si", 0.1667, 0.8333, 0.2245], ["Si", 0.0, 0.0, 0.2245], ["Si", 0.1667, 0.3333, 0.2245], ["Si", 0.3333, 0.6667, 0.2245], ["Si", 0.3333, 0.1667, 0.2245], ["Si", 0.5, 0.5, 0.2245], ["Si", 0.6667, 0.8333, 0.2245], ["Si", 0.5, 1.0, 0.2245], ["Si", 0.6667, 0.3333, 0.2245], ["Si", 0.8333, 0.6667, 0.2245], ["Si", 0.8333, 0.1667, 0.2245], ["C", 0.1667, 0.6667, 0.2386], ["C", 0.3333, 0.0, 0.2386], ["C", 0.1667, 0.1667, 0.2386], ["C", 0.3333, 0.5, 0.2386], ["C", 0.5, 0.8333, 0.2386], ["C", 0.5, 0.3333, 0.2386], ["C", 0.6667, 0.6667, 0.2386], ["C", 0.8333, 0.0, 0.2386], ["C", 0.6667, 0.1667, 0.2386], ["C", 0.8333, 0.5, 0.2386], ["C", 0.0, 0.8333, 0.2386], ["C", 0.0, 0.3333, 0.2386], ["H", 0.1667, 0.6667, 0.2624], ["H", 0.3333, 0.0, 0.2624], ["H", 0.1667, 0.1667, 0.2624], ["H", 0.3333, 0.5, 0.2624], ["H", 0.5, 0.8333, 0.2624], ["H", 0.5, 0.3333, 0.2624], ["H", 0.6667, 0.6667, 0.2624], ["H", 0.8333, 0.0, 0.2624], ["H", 0.6667, 0.1667, 0.2624], ["H", 0.8333, 0.5, 0.2624], ["H", 0.0, 0.8333, 0.2624], ["H", 0.0, 0.3333, 0.2624], ["Y", 0.2369, 0.497, 0.8651], ["Y", 0.9771, 0.3059, 0.8101], ["O", 0.7195, 0.5817, 0.8463], ["O", 0.3244, 0.1606, 0.6479], ["O", 0.2621, 0.2336, 0.8691], ["Y", 0.8004, 0.7756, 0.6802], ["O", 0.478, 0.2499, 0.9033], ["O", 0.2653, 0.7138, 0.8534], ["O", 0.1221, 0.9495, 0.8464], ["Y", 0.425, 0.5971, 0.6792], ["O", 0.3936, 0.915, 0.9049], ["O", 0.5767, 0.0063, 0.7519], ["O", 0.9916, 0.3003, 0.7597], ["Y", 0.313, 0.0456, 0.8801], ["Y", 0.1747, 0.5241, 0.7421], ["O", 0.8311, 0.6471, 0.6478], ["O", 0.6075, 0.784, 0.7016], ["O", 0.3554, 0.0597, 0.7066], ["O", 0.8714, 0.8583, 0.8891], ["O", 0.0191, 0.1545, 0.9112], ["O", 0.6409, 0.8327, 0.9015], ["O", 0.0121, 0.4539, 0.7037], ["O", 0.6662, 0.3363, 0.6454], ["Y", 0.3428, 0.9094, 0.7397], ["O", 0.1007, 0.9633, 0.7651], ["O", 0.8393, 0.1483, 0.9609], ["O", 0.9991, 0.5155, 0.961], ["O", 0.1738, 0.848, 0.6464], ["Y", 0.3753, 0.4559, 0.7935], ["Y", 0.6664, 0.7552, 0.8189], ["Y", 0.9717, 0.7354, 0.7596], ["Y", 0.0016, 0.3363, 0.9294], ["O", 0.4999, 0.0014, 0.9645], ["Y", 0.1991, 0.7322, 0.9278], ["O", 0.2611, 0.2877, 0.7562], ["Y", 0.9878, 0.0843, 0.7577], ["O", 0.2807, 0.4203, 0.7117], ["O", 0.1743, 0.3434, 0.6481], ["B", 0.2356, 0.2903, 0.7266], ["O", 0.4562, 0.3041, 0.8127], ["B", 0.7516, 0.8662, 0.8815], ["O", 0.8016, 0.3201, 0.9133], ["B", 0.7192, 0.5533, 0.7284], ["O", 0.8435, 0.0877, 0.7148], ["O", 0.1842, 0.0107, 0.9219], ["Y", 0.2294, 0.0812, 0.8047], ["O", 0.7897, 0.9107, 0.7802], ["Y", 0.8228, 0.5189, 0.9331], ["O", 0.0636, 0.1547, 0.8083], ["Y", 0.4908, 0.8715, 0.8662], ["Y", 0.2808, 0.7244, 0.8043], ["O", 0.8375, 0.1658, 0.649], ["O", 0.7539, 0.2773, 0.7942], ["O", 0.0435, 0.0008, 0.9657], ["O", 0.6616, 0.8235, 0.9631], ["Y", 0.6097, 0.7907, 0.7499], ["Y", 0.6571, 0.0065, 0.679], ["Y", 0.2956, 0.2792, 0.9267], ["Y", 0.8646, 0.9578, 0.9371], ["O", 0.6873, 0.2356, 0.6983], ["O", 0.5061, 0.0138, 0.6485], ["B", 0.1795, 0.9998, 0.9531], ["Y", 0.1606, 0.9966, 0.6797], ["O", 0.3883, 0.648, 0.7675], ["O", 0.4467, 0.5645, 0.8385], ["O", 0.9959, 0.661, 0.9008], ["O", 0.1847, 0.4887, 0.8076], ["O", 0.3134, 0.7181, 0.71], ["O", 0.6083, 0.5942, 0.7838], ["Y", 0.7078, 0.4653, 0.8002], ["O", 0.6629, 0.3356, 0.9632], ["O", 0.3084, 0.1375, 0.9648], ["O", 0.4228, 0.4901, 0.8997], ["O", 0.6691, 0.834, 0.6479], ["O", 0.1539, 0.701, 0.7605], ["O", 0.023, 0.7751, 0.7007], ["Y", 0.5006, 0.2511, 0.6798], ["O", 0.0007, 0.5025, 0.6461], ["Y", 0.8298, 0.4593, 0.6779], ["O", 0.3281, 0.6805, 0.9634], ["Y", 0.159, 0.6821, 0.6756], ["O", 0.4903, 0.0614, 0.8501], ["O", 0.4834, 0.4875, 0.962], ["Y", 0.7724, 0.2316, 0.7416], ["O", 0.649, 0.4917, 0.7019], ["O", 0.3408, 0.9611, 0.7895], ["O", 0.9333, 0.6501, 0.8064], ["O", 0.501, 0.4966, 0.6485], ["Y", 0.0291, 0.1069, 0.8634], ["Y", 0.4988, 0.4081, 0.8638], ["O", 0.022, 0.3084, 0.8575], ["Y", 0.5899, 0.1568, 0.9303], ["O", 0.7699, 0.7, 0.7322], ["Y", 0.5602, 0.0654, 0.8041], ["O", 0.9825, 0.9823, 0.6508], ["O", 0.3256, 0.6689, 0.6472], ["O", 0.2023, 0.5396, 0.911], ["O", 0.5208, 0.8508, 0.8159], ["O", 0.8361, 0.685, 0.9629], ["O", 0.138, 0.1654, 0.7113], ["Y", 0.4767, 0.6527, 0.935], ["O", 0.7504, 0.9294, 0.8549], ["Y", 0.957, 0.7192, 0.857], ["Y", 0.0192, 0.261, 0.6822], ["O", 0.7649, 0.4828, 0.748], ["O", 0.1723, 0.866, 0.9648], ["O", 0.1703, 0.3298, 0.962]]}, "definitions": "The barrier for holes is the channel's valence edge less the insulator's, and that for electrons is the insulator's conduction edge less the channel's. By our own rule, the glass's valence edge passes over one filled level for every 20 anions, which in oxides usually puts it 0.2 to 0.7 eV under the highest, and with nitrogen can put it further. Its conduction edge passes over up to as many empty levels that are spread over fewer than ten atoms.", "run_times": ["r²SCAN and HSE06 on the channel's crystal (8 atoms): 8 s on 16 vCPUs (Intel Xeon).", "melt, quench and vibrations of the glass with PET-MAD, 6 runs (100 atoms): 1,810 to 1,949 s each on 4 vCPUs (AMD EPYC).", "r²SCAN relaxation of the glass in the DFT code, 6 runs (100 atoms): 137 to 576 s each on 16 vCPUs (Intel Xeon).", "levels of the glass in the DFT code, once with HSE06 and twice with dielectric-dependent PBE0, 6 runs (100 atoms): 255 to 721 s each on 16 vCPUs (Intel Xeon).", "melt and quench of the insulator on the channel with PET-MAD, 10 runs (275 atoms): 1,012 to 1,411 s each on 16 vCPUs (AMD EPYC, Intel Xeon).", "r²SCAN relaxation of the stack in the DFT code, 10 runs (371 atoms): 254 to 728 s each on 16 vCPUs (Intel Xeon)."]}